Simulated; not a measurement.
{"formula": "Zn2As2O7", "space_group": "C2/c", "property": "band gap under pressure", "method": {"name": "r²SCAN, from cells of slightly less and more volume with the shape and atoms relaxed, at 0 K", "program": "dft", "known_error": "In our tests of r²SCAN on nine mostly stiff crystals without moments, the gap's dE/d ln V was on average 1.0 eV from the measured one and its dE/dP 7 meV per GPa, though a soft crystal's error per GPa can be many times that."}, "notes": ["The remaining notes are on the crystal's structure and ground state.", "A crystal with this formula and space group has been made, but this one began from another, predicted structure, and needn't have the same arrangement of atoms.", "The gap in r²SCAN is typically 20 to 30% too narrow, by our tests."], "structure": {"cell": {"a": 7.063, "b": 8.388, "c": 9.681, "beta": 108.44}, "sites": [["Zn", "8f", 0.0351, 0.1848, 0.4834], ["As", "8f", 0.2084, 0.4969, 0.7042], ["O", "4e", 0, 0.565, 0.25], ["O", "8f", 0.1059, 0.0125, 0.6365], ["O", "8f", 0.172, 0.3409, 0.1022], ["O", "8f", 0.2472, 0.3353, 0.6136]], "relaxed_in": "r²SCAN", "starting_structure": "a calculated one from the Alexandria database"}, "values": {"gap_slope_with_pressure_meV_per_GPa": 21.6, "gap_slope_with_log_volume_eV": -1.2, "least_direct_gap_slope_with_log_volume_eV": -1.2, "hydrostatic_bulk_modulus_GPa": 55.3}, "ground_state": {"method": "r²SCAN", "program": "dft", "energy_above_hull_meV_per_atom": 1, "band_gap_eV": 2.78, "magnetic_order": "none"}, "notes_on_the_results": {"notes": ["With 2% less and more volume (steps of 0.02 in ln V), and the shape and atoms relaxed, the pressure changes by +1.17 and −1.05 GPa, which is a bulk modulus of 55.3 GPa. Each 1% of volume changes a by 0.83%, b by 0.11% and c by 0.25%, and the angles too.", "The r²SCAN gap changes by +26 meV when squeezed and by −22 meV when stretched, so dE/d ln V is −1.20 eV and dE/dP is 21.6 meV per GPa.", "The gap stays direct, so the least direct gap has nearly the same slope."]}, "run_times": {"this_property": ["r²SCAN relaxation in a fixed cell, 7 runs (22 atoms, 144 k-points): from 15 s to 45 s (both of those: 6 steps) on 16 vCPUs, summing to 3.7 min.", "r²SCAN single point with band energies, 3 runs (22 atoms, 45 k-points, bands at 53 k-points): 10 to 17 s each on 16 vCPUs (Intel Xeon), summing to 43 s.", "Together these used 71 vCPU-minutes."]}}